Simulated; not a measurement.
{"formula": "K4Ce3HfSe8", "space_group": "R-3m", "property": "orbital make-up of the electronic states", "method": {"name": "r²SCAN+rVV10, with Löwdin's projections of the states", "program": "our DFT code", "known_error": "In our tests on 61 crystals, our DFT code and VASP agreed within 0.05 eV on a centre and 1 point on a share nine times in ten, but another choice of orbitals often changes a share by 10 to 60% of itself, and typically moves a centre by 0.1 eV, or by 0.3 for an early metal's d and 0.7 for a metal's p."}, "notes": ["Our DFT code projects the states on free atoms' orbitals, made orthogonal by Löwdin's method, and our own script averages over energy, so counts and shares are approximate.", "A shell's centre is the mean energy of the middle 80% of its filled states, over all its element's atoms, and its marks are the means around their 10% and 90% points. Its count includes its share of the bonds, so a formally empty shell has one too.", "Energies are from the Fermi level, and states are counted down to −12 eV, or −17 for K 3p, Ce 5d, Hf 5d and Se 4p. A shell may have gaps between its marks, so its centre is a mean and needn't be a level. Weight in a distant band can pull a mark far out, and the centre too.", "Densities of states are of both spins, and are converged to about 5%, except beside narrow peaks and in dips. Those at the Fermi level are averaged over about 0.1 eV, so beside a steep edge they take in its tail.", "The empty d shell of K isn't projected on, though those of Ca, Sr and Ba are. So the other atoms' figures take in part of that weight, and can read up to about a fifth higher than they would beside one of those three.", "The rest of the states lies in shells that aren't named, such as most elements' outer s, or in no orbital, as between the atoms. Most metals' empty p shells aren't projected on, so their neighbours' counts and shares take in part of that weight.", "The d shell of Ce is wide enough to take in part of the neighbours' states, so its weight in the filled states and at the Fermi level can be too high.", "These states are calculated without spin–orbit coupling, which would split Ce 4f, Hf 5d and Se 4p.", "The remaining notes are on the crystal's structure and ground state.", "r²SCAN leaves the 4f electron of trivalent Ce at the Fermi level, which can make an insulator a metal. A partly filled 4f shell has several states in r²SCAN, and a calculation can end in one that is up to 0.1 eV per atom above the lowest.", "r²SCAN+rVV10 can give a metal moments that are too large, or that the real one lacks, and can choose the wrong order."], "caution": "The crystal's structure or ground state is in some doubt; see the notes after the results.", "values": {"filled_shells": {"K 3p": {"electrons_per_atom": 6.0, "centre_eV": -15.39, "lower_mark_eV": -16.0, "upper_mark_eV": -15.0}, "Ce 5d": {"electrons_per_atom": 1.8, "centre_eV": null, "lower_mark_eV": null, "upper_mark_eV": -2.4}, "Ce 4f": {"electrons_per_atom": 1.3, "centre_eV": -0.95, "lower_mark_eV": -2.9, "upper_mark_eV": -0.6}, "Hf 5d": {"electrons_per_atom": 2.6, "centre_eV": null, "lower_mark_eV": null, "upper_mark_eV": -1.0}, "Se 4p": {"electrons_per_atom": 4.8, "centre_eV": -3.8, "lower_mark_eV": -4.9, "upper_mark_eV": -2.9}}, "states_at_the_fermi_level_per_eV_per_atom": 0.46, "mean_states_per_eV_per_atom_in_ranges_from_the_fermi_level": {"−1.5 to 0 eV": 0.17, "−0.3 to 0 eV": 0.19, "0 to 0.3 eV": 1.01, "0 to 1.5 eV": 1.8}, "shares_at_the_fermi_level_percent": {"Ce 4f": 38, "Hf 5d": 29, "Ce 5d": 19, "Se 4p": 6, "the rest": 8}, "states_at_the_fermi_level_per_eV_per_atom_of_its_element": {"Ce 5d": 0.48, "Ce 4f": 0.95, "Hf 5d": 2.13, "Se 4p": 0.052}}, "structure": {"cell": {"a": 8.485, "c": 22.7}, "sites": [["K", "3a", 0, 0, 0], ["K", "9e", 0.5, 0, 0], ["Ce", "9d", 0.5, 0, 0.5], ["Hf", "3b", 0, 0, 0.5], ["Se", "6c", 0, 0, 0.2404], ["Se", "18h", 0.154, 0.846, 0.5691]], "relaxed_in": "r²SCAN+rVV10", "starting_structure": "a calculated one from the Alexandria database"}, "ground_state": {"method": "r²SCAN+rVV10", "program": "our DFT code", "energy_above_hull_meV_per_atom": 41, "magnetic_order": "ferromagnetic", "kind_of_order_is_decided_in_this_method": false}, "notes_on_the_results": {"notes": ["Part of Ce 5d lies far down, among the s bands, which pull its lower mark down to −12.3 eV, and can pull its centre too, which comes out at −4.67 eV, so neither is given as a value.", "Part of Hf 5d lies far down, among the s bands, which pull its lower mark down to −10.2 eV, and can pull its centre too, which comes out at −4.35 eV, so neither is given as a value.", "Within 1.5 eV of the Fermi level the density of states, per eV and atom and averaged over about 0.1 eV, is highest (3.88) at +1.20 eV. It stays above half of that from +0.98 to +1.43 eV. Unaveraged, it is under 0.002, as in a gap or a very light band, from about −2.43 to −0.88 eV.", "The remaining notes are on the crystal's structure and ground state.", "The magnetic order is undecided, since the lowest states are too close to rank with confidence."]}, "run_times": {"this_property": ["Our DFT code, r²SCAN+rVV10 single point with density of states (16 atoms, 5×5×5 k-mesh, 10×10×10 k-mesh for the density of states, spin-polarised): 4.8 min on 16 vCPUs (Intel Xeon)."]}}